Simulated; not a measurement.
{"formula": "Zr2Se3S3", "space_group": "Pm", "property": "second-order optical susceptibility", "method": {"name": "r²SCAN perturbation theory to third order, for the electrons at low frequency with the ions held, on the structure from r²SCAN+rVV10", "program": "The DFT code, with our own scripts for the figures over directions", "known_error": "In our tests on CdTe, ZnGeP₂, GaAs and ZnO, whose gaps in r²SCAN are under 1.5 eV, the largest entries were 1.2, 1.2, 1.35 and 3.2 times those measured with infrared light (ZnO's by Zu et al., arXiv:2304.14532), and a smaller entry was far rougher."}, "notes": ["The response has local fields but no excitons, and keeps r²SCAN's own gap, which is about 0.9 eV on its k-mesh, though a mesh can miss the band edges.", "d is half of χ⁽²⁾, in Voigt's notation with x along a, y along b and z normal to both. Symmetry, and Kleinman's at low frequency, gives the entries that aren't listed, and all change sign in the inverted crystal.", "A powder's d is Kurtz and Perry's root mean square over orientations, which ignores phase matching. The largest d is a size, without its sign."], "caution": "The crystal's structure or ground state is in some doubt; see the notes after the results.", "values": {"powder_d_pm_per_V": 22.1, "largest_d_with_pump_and_harmonic_polarised_alike_pm_per_V": 52.6, "light_polarised_for_that_d": "at θ = 84° from z and φ = 180° from x", "d_pm_per_V": {"d11": -51.6, "d31": 6.32, "d33": 6.13, "d13": 4.8, "d12": 0.24, "d32": -0.2}, "refractive_indices_for_light_polarised": {"at θ = 3° from z and φ = 180° from x": 2.372, "at θ = 87° from z and φ = 0° from x": 2.898, "along b": 3.114}, "miller_ratio_pm_per_V": 0.067}, "structure": {"cell": {"a": 5.344, "b": 3.707, "c": 9.338, "beta": 97.82}, "sites": [["Zr", "1a", 0, 0, 0], ["Zr", "1b", 0.4259, 0.5, 0.6782], ["Se", "1a", 0.1746, 0, 0.495], ["Se", "1a", 0.4753, 0, 0.8962], ["Se", "1b", 0.9498, 0.5, 0.7826], ["S", "1a", 0.5941, 0, 0.5193], ["S", "1b", 0.2358, 0.5, 0.1633], ["S", "1b", 0.8482, 0.5, 0.1671]], "relaxed_in": "r²SCAN+rVV10", "starting_structure": "a calculated one from the Materials Project"}, "ground_state": {"method": "r²SCAN+rVV10", "program": "dft", "energy_above_hull_meV_per_atom": 50, "magnetic_order": "none"}, "notes_on_the_results": {"notes": ["Miller's ratio is the powder's d over the cube of the mean linear susceptibility. The run bounds its own numerical error at 0.10 pm/V in an entry of d.", "The remaining notes are on the crystal's structure and ground state.", "At its size, the gap in r²SCAN+rVV10 is typically 20 to 40% too narrow, by our tests, and can be under half the real one."]}, "run_times": {"this_property": ["r²SCAN DFPT Raman tensors and χ⁽²⁾ with their ground state (8 atoms, 90 k-points, 840-point k-mesh for the density and further k-points of its own for the field's response): 7.8 min on 16 vCPUs (AMD EPYC)."]}}